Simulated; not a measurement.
{"fragment": "SiBr3", "formula": "SiBr3", "face": "TaSi₂(10-12)", "about": "Part of a network of reactions for the thermal atomic layer deposition of TaSi2 on itself. The slab was cut from the crystal at rev-vdW-DF2's lattice (a = 4.800, c = 6.586 Å), and is 7.6 Å thick, with its lowest 52% of atoms held and Si outermost. In rev-vdW-DF2 it had the lowest surface energy of 24 endings of 6 low-index faces that aren't polar, each in its smallest cell, at chemical potentials midway between those of the film's equilibria with its two neighbouring solids. In rev-vdW-DF2's tests of this slab with Cl, CO and an adatom, a finer k-mesh than the energies' moved an energy of adsorption by up to 0.009 eV (0.6%), a wider cell (where the site was the same) by 0.01 eV (0.7%), and more held layers by 0.06 eV (3.8%), where the percentages are of those energies' mean size.", "method": "Plane-wave PAW DFT. rev-vdW-DF2 made the structures and vibrations, from starts that learned potentials proposed, and r²SCAN+rVV10, optB88-vdW and RPBE are single points on those structures. optB88-vdW is close kin to rev-vdW-DF2, so their agreement shows little, and RPBE has no dispersion, so it binds large fragments too weakly. A star marks what is adsorbed. Each fragment is alone in its cell on a clean face, where a film that grows is crowded and rough. Energies are electronic, with no zero-point energy unless they say so. The slab is Ta27Si60, with its lowest 45 atoms held, in a cell of 1.53 nm² by 25 Å, with a dipole correction. Its k-mesh is 2×2 shifted for structures and 3×3 shifted for energies, which are extrapolated from a Gaussian smearing of 0.2 eV. Each energy had a search for lower electronic states. rev-vdW-DF2's also tested for a magnet, and the other methods have spin only where it found one. Free molecules and solids were relaxed in rev-vdW-DF2 too, in cells and meshes of their own, and each method has one cutoff for them and the slab. Atoms count as bonded within 1.22 times the sum of their covalent radii plus 0.1 Å, and hollows of different stacking aren't told apart. Wavenumbers are with the slab held still, so by the reduced mass the stretch of a bond to one of its atoms is too low, by up to about half where that atom is much the lighter.", "search": "The learned potential PET-MAD relaxed 112 starts, which were made by docking it at random sites. It then tried 64 changes to the lowest. Another learned potential relaxed 144 more starts. DFT relaxed 5 of the proposed structures.", "known_errors": ["Against 9 binding energies of H, O and small molecules on Ru, Rh and Ir, derived from measurements, the mean absolute error was 0.33 eV (29% of the mean size) in rev-vdW-DF2, 0.49 (43%) in r²SCAN+rVV10, 0.33 (29%) in optB88-vdW and 0.29 (25%) in RPBE. In rev-vdW-DF2, all of them were too strong. RPBE's error is mostly that of NH₃ and two alkanes, which it binds too weakly or not at all. In rev-vdW-DF2, 7 differences between them of over 0.2 eV (0.61 on average) were 25% off, and 100% had the right sign. So rev-vdW-DF2 missed our pass mark (0.2 eV and 25%, with differences under 50% off and 85% right in sign). Trends between faces are barely tested. No measured case had a halogen, a precursor or a large ligand, or was on Mo or a compound.", "A random 75 early fragments were searched again, about three times as hard and from another seed. In rev-vdW-DF2 that found a state over 0.1 eV lower (3% of a mean formation energy) in 6 of them, by at most 0.8 eV. The larger ones among them had had about 50 to 65 starts on PET-MAD, where later ones have 112."], "first_starts_that_became_something_else_on_PET-MAD": {"SiBr2* + Br*": 29, "SiBr* + 2 Br*": 10}, "formation_energy_eV": {"reaction": "3 HBr(g) + SiH4(g) → SiBr3* + 3.5 H2(g)", "rev-vdW-DF2": -3.45, "r²SCAN+rVV10": -3.45, "optB88-vdW": -3.5, "RPBE": -2.17, "range": "1.33 eV, 42% of their mean size (0.05 eV without RPBE)", "signs": "agree"}, "in_rev-vdW-DF2": {"bonded": "Si to 1 Ta; Br to 1 Ta", "bonds_to_the_slab_Å": {"Si2–Ta(s)": [2.57], "Br3–Ta(s)": [2.96]}, "own_bonds_Å": {"Br1–Si2": 2.29, "Si2–Br3": 2.45, "Si2–Br4": 2.28}, "bader_charge_e": -0.53, "bader_charges_e": {"Br1": -0.62, "Si2": 1.27, "Br3": -0.55, "Br4": -0.62}, "work_function_eV": {"clean": 4.94, "with_it": 5.14}, "d_band_centre_of_the_bonded_atoms_when_clean_eV": 0.62, "largest_move_of_a_slab_atom_Å": 0.17, "wavenumbers_cm-1": "22 31 34 66 73 88 102 111 152 260 368 397", "poses_and_their_eV_above_it_on_the_structures_mesh": [["Si to 1 Ta; Br to 1 Ta", 0.0], ["Br to 1 Ta; Si to 1 Ta", 0.0], ["Si to 1 Ta", 0.07], ["Br to 1 Ta; Si to 1 Si", 0.25], ["Si to 1 Ta", 0.31]], "structure_Å": "Br1 0.00 0.00 3.12; Si2 1.11 1.45 1.75; Br3 -0.41 3.37 1.74; Br4 2.74 2.23 3.15; Ta(s) 1.53 1.01 -0.75; Ta(s) 0.12 3.92 -1.12"}, "run_times": ["a search for a fragment's poses with the learned potential PET-MAD (91 atoms): 511 s on 16 vCPUs (AMD EPYC).", "relaxations with a learned potential, and not DFT (91 atoms): 18 s on one shared H100.", "rev-vdW-DF2 relaxation of a slab, 6 runs (87 to 91 atoms): 36 to 267 s each on 16 vCPUs (AMD EPYC).", "rev-vdW-DF2 single point on a slab, with a search for lower electronic states, 4 runs (87 to 91 atoms): 24 to 500 s each on 16 vCPUs (AMD EPYC).", "r²SCAN+rVV10 single point on a slab, with a search for lower electronic states, 2 runs (87 to 91 atoms): 135 to 264 s each on 16 vCPUs (AMD EPYC).", "optB88-vdW single point on a slab, with a search for lower electronic states, 2 runs (87 to 91 atoms): 43 to 85 s each on 16 vCPUs (AMD EPYC).", "RPBE single point on a slab, with a search for lower electronic states, 2 runs (87 to 91 atoms): 48 to 86 s each on 16 vCPUs (AMD EPYC).", "rev-vdW-DF2 force constants of an adsorbate by finite differences in the DFT code (91 atoms): 623 s on 16 vCPUs (AMD EPYC)."]}